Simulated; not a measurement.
{"formula": "Sr3Lu4O9", "space_group": "R32", "property": "second-order optical susceptibility", "method": {"name": "r²SCAN perturbation theory to third order, for the electrons at low frequency with the ions held", "program": "The DFT code, with our own scripts for the figures over directions", "known_error": "In our tests on 17 crystals with gaps over 1.5 eV in r²SCAN, a main entry was typically 15% from the one measured with infrared light and at worst 3 times it, in NaNO₂, and small entries were far rougher."}, "notes": ["The response has local fields but no excitons, and keeps r²SCAN's own gap, which is about 3.5 eV on its k-mesh, though a mesh can miss the band edges.", "d is half of χ⁽²⁾, in Voigt's notation with x along a and z along c. Symmetry, and Kleinman's at low frequency, gives the entries that aren't listed, and all change sign in the inverted crystal.", "A powder's d is Kurtz and Perry's root mean square over orientations, which ignores phase matching. The largest d is a size, without its sign.", "Miller's ratio is the powder's d over the cube of the mean linear susceptibility.", "The remaining notes are on the crystal's structure and ground state.", "The gap in r²SCAN is typically 20 to 30% too narrow, by our tests."], "caution": "Some of these results are doubtful; see the notes after them.", "values": {"powder_d_pm_per_V": 0.26, "largest_d_with_pump_and_harmonic_polarised_alike_pm_per_V": 0.38, "light_polarised_for_that_d": "along a", "d_pm_per_V": {"d11": 0.38}, "refractive_indices_for_light_polarised": {"across c": 1.926, "along c": 1.96}, "miller_ratio_pm_per_V": 0.013}, "structure": {"cell": {"a": 5.865, "c": 24.673}, "sites": [["Sr", "3a", 0, 0, 0], ["Sr", "6c", 0, 0, 0.4133], ["Lu", "6c", 0, 0, 0.1558], ["Lu", "6c", 0, 0, 0.2816], ["O", "9d", 0.5832, 0, 0], ["O", "18f", 0.0135, 0.4187, 0.4435]], "relaxed_in": "r²SCAN", "starting_structure": "a calculated one from the Open Quantum Materials Database"}, "ground_state": {"method": "r²SCAN", "program": "dft", "energy_above_hull_meV_per_atom": 68, "magnetic_order": "none"}, "notes_on_the_results": {"notes": ["A vibration at Γ is imaginary, at 47i cm⁻¹, so in r²SCAN the crystal would distort, unless zero-point motion or heat holds it. The values are for the structure as it stands.", "The remaining notes are on the crystal's structure and ground state.", "Another structure of this formula, one built by analogy with a form of Ba₃Lu₄O₉, in space group R3, lies 15 meV per atom below the crystal."]}, "run_times": {"this_property": ["r²SCAN DFPT Raman tensors and χ⁽²⁾ with their ground state (16 atoms, 3×3×3 k-mesh, 4×4×4 k-mesh for the density and further k-points of its own for the field's response): 3.9 min on 16 vCPUs (Intel Xeon)."]}}